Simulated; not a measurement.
{"property": "how strain changes a hop's barrier", "host": "wurtzite GaN", "formula": "GaN", "defect": "an interstitial Ti", "symbol": "Ti_i", "method": "Plane-wave PAW DFT, in a supercell of 156 sites with one k-point away from Γ, Gaussian smearing of 0.01 eV and no symmetry, at 0 K and without vibrations, dispersion or spin–orbit coupling. The starts are the lowest form and the highest saddle of the lowest path for long-range travel that a search with elastic bands had found in r²SCAN, without strain and with an older build. r²SCAN relaxed the atoms to 0.005 eV/Å without strain, and to 0.01 at each strain of the series. The saddle, to twice those forces, came from a minimum-mode search that tested its curvature and order once but not its ends, and was mostly followed by relaxations across that mode and our own Newton steps along it. HSE06 and PBEsol each moved the atoms again, without strain. Each method has its own lattice and elastic constants, and its cutoff's middle is 570 eV in r²SCAN, 510 eV in HSE06 and 510 eV in PBEsol. Each relaxed cell was searched for lower electronic states, with an open shell's net spin held. A strained one starts from the unstrained structure and magnetic order, so another form may come lower under strain. Dipoles come from the stress less the perfect supercell's, averaged over the defect's own symmetry. Charged formation energies have Kumagai and Oba's correction, with r²SCAN's static permittivity and its slope in the strain. Their dipoles take the band edge's own slope, in place of the program's estimated offset. A barrier is a plain difference of energies.", "known_error": "This kind missed its check against measurements. The main methods missed five measured migration volumes, all small, by 93% of their mean size on average. Only one was in a host with a gap, germanium, where r²SCAN has the right sign but over twice the size. No saddle's anisotropy was checked. A migration volume can depend on the supercell's size, mostly in oxides and Ge. In r²SCAN a larger supercell changed 13 of 77 migration volumes by over 10% and 0.5 Å³, with a median of 19% among those. Ten of them were among the 32 in oxides, and two among the five in Ge.", "definitions": "Strain and stress are positive in tension. The conventional cell's a lies along x and its b in the plane of x and y, and tensors are listed as xx, yy, zz, yz, xz and xy. The elastic dipole is minus the formation energy's slope in the strain, with the atoms' chemical potentials fixed. The relaxation volume is that energy's slope in the pressure, where 1 Å³ is 6.24 meV/GPa. It's the crystal's change of volume at a fixed number of sites. An atom's listed neighbours are only its nearest, and may leave out bonds that are over about a tenth longer. A charged defect's values depend on where its electrons go, and have the Fermi level tied to the valence band's top unless they name the conduction band. Where a strain splits either edge, dipoles and slopes take its mean. The barrier is the saddle's energy over the lowest form's, which needn't lie beside it, and leaves out the defect's formation. The migration dipole is the saddle's less the mean over the lowest form's orientations, and a positive migration volume means that pressure raises the barrier. Under biaxial strain the crystal is a film on the named plane with a free face, and under uniaxial stress a bar along the named direction with free sides, both by linear elasticity. Slopes are for the printed orientation under each equivalent plane or direction. The series takes at each sign the one that lowers the energy most, as if the defect could turn, and does so for the form and the saddle separately, so it gives the easiest copy of this hop, which needn't be enough for long-range travel. The barrier's slopes hold only while a strain splits the lowest form's orientations by less than kT.", "notes": ["By the search, a change of spin on the way could lower the barrier.", "This charge needn't be the stable one at a given Fermi level.", "Without strain, one such path runs only within one plane, or any equivalent one, and the search found none as low that spreads further.", "All the methods share a supercell and k-point that needn't have the host's symmetry. Where an unpaired electron has nearly equal orbitals to choose from, that can pick one or turn the dipole.", "At a biaxial strain of -2% in r²SCAN, the saddle may have changed its form, as an atom moved 0.32 Å and its energy is 27 meV higher than the stresses account for.", "At some strains the program doubted the state or energy of the saddle (changed_orbitals)."], "host_crystal": {"space_group": "P6_3mc", "a_b_c_Å": {"r²SCAN": [3.184, 3.184, 5.184], "HSE06": [3.185, 3.185, 5.178], "PBEsol": [3.183, 3.183, 5.185]}, "volume_per_atom_Å3": {"r²SCAN": 11.38, "HSE06": 11.37, "PBEsol": 11.37}, "bulk_modulus_GPa": {"r²SCAN": 196, "HSE06": 199, "PBEsol": 189}, "elastic_constants_in_r²SCAN_GPa": {"C11": 362, "C12": 133, "C13": 94, "C33": 400, "C44": 98, "C66": 115}, "band_gap_eV": {"r²SCAN": 2.37, "HSE06": 3.22, "PBEsol": 1.89}, "gap_under_pressure_meV_per_GPa": {"r²SCAN": 35.7, "HSE06": 38.6, "PBEsol": 34.9}}, "lowest_form": {"charge": 2, "net_spin_μB": 2, "structure_in_r²SCAN": {"point_group_within_0.04_Å": "3m", "in_words": "One Ti lies between the sites, with 3 N at 2.12 Å, 3 Ga at 2.34 Å, 3 N at 2.35 to 2.36 Å and 3 Ga at 2.64 to 2.65 Å. The host's other largest moves are Ga by 0.31 Å, Ga by 0.30 Å and Ga by 0.30 Å. The largest moments, in μB, are 1.30 on Ti.", "nearest_atoms_Å": ["Ti 0.00 0.00 0.00", "N -1.59 -0.92 1.06", "N 1.59 -0.92 1.06", "N 0.00 1.83 1.06", "Ga -1.82 -1.04 -1.05", "Ga 1.81 -1.04 -1.05", "Ga 0.00 2.09 -1.05", "N 0.00 -1.82 -1.49", "N -1.58 0.91 -1.49", "N 1.58 0.91 -1.49", "Ga 0.00 -1.95 1.79", "Ga -1.69 0.97 1.79", "Ga 1.69 0.97 1.79"]}, "Bader_charges_and_volumes_in_r²SCAN": "Ti +1.39 e and 8.3 Å³; the perfect host's Ga +1.67 e and 9.2 Å³; the perfect host's N -1.67 e and 13.6 Å³", "elastic_dipole_eV": {"r²SCAN": [22.6, 22.6, 10.9, 0.0, 0.0, 0.0], "HSE06": [21.6, 21.6, 9.7, 0.0, 0.0, 0.0], "PBEsol": [21.5, 21.5, 9.4, 0.0, 0.0, 0.0]}, "relaxation_volume_Å3": {"r²SCAN": 15.2, "HSE06": 14.2, "PBEsol": 14.9}, "relaxation_volume_with_the_Fermi_level_at_the_conduction_band_Å3": {"r²SCAN": 26.6, "HSE06": 26.6, "PBEsol": 26.1}}, "saddle": {"charge": 2, "net_spin_μB": 2, "structure_in_r²SCAN": {"point_group_within_0.04_Å": "1", "in_words": "One Ti lies between the sites, with 3 N at 1.87 to 2.04 Å and 3 Ga at 2.32 to 2.47 Å. One Ga lies between the sites, with 2 N at 1.82 to 1.90 Å, 1 N at 2.08 Å and 1 Ti at 2.32 Å. A site of Ga, which in the perfect crystal has 4 neighbours at a mean 1.95 Å, is empty, with 2 N at 1.99 to 2.00 Å, 1 N at 2.22 Å and 1 N at 2.41 Å from its middle. The host's other largest moves are Ga by 0.53 Å and N by 0.46 Å. The largest moments, in μB, are 1.19 on Ti and 0.19 on Ga.", "nearest_atoms_Å": ["Ga 0.43 0.55 0.78", "Ti -0.32 -0.65 -1.06", "N -0.06 0.14 2.49", "N -2.08 -1.02 -0.56", "N -0.05 1.99 -0.36", "N -0.15 0.07 -2.91", "N 1.59 -0.77 -0.33", "Ga -2.12 -0.99 -2.61", "Ga 1.69 -0.91 -2.48"]}, "Bader_charges_and_volumes_in_r²SCAN": "Ti +1.41 e and 9.9 Å³; Ga +1.32 e and 10.7 Å³", "elastic_dipole_eV": {"r²SCAN": [34.1, 23.8, 22.6, 3.5, 3.5, 3.3], "HSE06": [33.5, 23.3, 21.4, 3.3, 3.4, 3.9], "PBEsol": [33.0, 21.8, 22.1, 3.7, 2.9, 2.8]}, "relaxation_volume_Å3": {"r²SCAN": 21.9, "HSE06": 21.0, "PBEsol": 21.7}, "relaxation_volume_with_the_Fermi_level_at_the_conduction_band_Å3": {"r²SCAN": 33.3, "HSE06": 33.3, "PBEsol": 32.9}}, "hop": {"largest_moves_between_its_ends": "Ti by (-0.1, 1.8, 1.1) Å and Ga by (1.4, 0.7, 1.1) Å", "barrier_eV": {"r²SCAN": 1.97, "HSE06": 2.12, "PBEsol": 1.72}, "migration_dipole_eV": {"r²SCAN": [11.5, 1.2, 11.7, 3.5, 3.5, 3.3], "HSE06": [11.9, 1.7, 11.7, 3.3, 3.4, 3.9], "PBEsol": [11.4, 0.2, 12.7, 3.7, 2.9, 2.8]}, "migration_volume_Å3": {"r²SCAN": 6.7, "HSE06": 6.8, "PBEsol": 6.9}, "slopes_of_the_barrier": {"meV_per_%_of_biaxial_strain": {"(0 0 1)": {"r²SCAN": -73, "HSE06": -80, "PBEsol": -55}}, "meV_per_%_of_strain_under_uniaxial_stress": {"[1 0 0]": {"r²SCAN": -93, "HSE06": -94, "PBEsol": -93}, "[1 1 0]": {"r²SCAN": -29, "HSE06": -38, "PBEsol": -13}, "[0 1 0]": {"r²SCAN": 48, "HSE06": 50, "PBEsol": 50}}}, "classical_rates_with_an_assumed_prefactor_of_1e13_per_s": {"at_400_°C": {"log10_of_hops_per_s": {"r²SCAN": -1.8, "HSE06": -2.8, "PBEsol": 0.1}, "factor_at_1_GPa_of_pressure": {"r²SCAN": 0.49, "HSE06": 0.48, "PBEsol": 0.48}, "range_of_the_methods_in_decades": 3.0}, "at_1000_°C": {"log10_of_hops_per_s": {"r²SCAN": 5.2, "HSE06": 4.6, "PBEsol": 6.2}, "factor_at_1_GPa_of_pressure": {"r²SCAN": 0.68, "HSE06": 0.68, "PBEsol": 0.68}, "range_of_the_methods_in_decades": 1.6}}}, "agreement_of_the_methods": "Each of the defect's volumes and slopes has 3 methods. Of the 9 that aren't close to zero, they agree on every sign, and their range is a median 4% of the largest size.", "series_in_r²SCAN": {"hydrostatic_pressure": {"volume_change_%": [-1.5, 0.0, 1.5], "pressure_GPa": [3.05, 0.0, -2.84], "lowest_form": {"mean_distance_from_Ti_to_its_6_nearest_N_Å": [2.225, 2.238, 2.25]}, "saddle": {"mean_distance_from_Ti_to_its_3_nearest_N_Å": [1.963, 1.967, 1.971]}, "barrier_eV": [2.094, 1.972, 1.85]}, "biaxial_strain_on_(0 0 1)": {"strain_%": [-2.0, -1.0, 0.0, 1.0, 2.0], "stress_GPa": [-9.67, -4.67, 0.0, 4.32, 8.31], "volume_change_per_unit_strain": 1.53, "lowest_form": {"mean_distance_from_Ti_to_its_6_nearest_N_Å": [2.222, 2.229, 2.238, 2.246, 2.256]}, "saddle": {"mean_distance_from_Ti_to_its_3_nearest_N_Å": [1.967, 1.964, 1.967, 1.973, 1.985]}, "barrier_eV": [2.071, 2.037, 1.972, 1.894, 1.808]}, "uniaxial_stress_along_[1 0 0]_unless_another_is_named": {"strain_%": [-1.0, 0.0, 1.0], "stress_GPa": [-3.1, 0.0, 2.98], "volume_change_per_unit_strain": 0.52, "lowest_form": {"mean_distance_from_Ti_to_its_6_nearest_N_Å": [2.235, 2.238, 2.241]}, "saddle": {"direction": ["[0 1 0]", null, "[1 0 0]"], "mean_distance_from_Ti_to_its_3_nearest_N_Å": [1.97, 1.967, 1.977]}, "barrier_eV": [1.92, 1.972, 1.88]}}, "run_times": ["r²SCAN relaxation and search for lower states of the perfect supercell, in the DFT code (156 atoms): 181 s on 8 vCPUs (AMD EPYC).", "r²SCAN relaxation and search for lower states, in the DFT code (157 atoms): 287 s on 8 vCPUs (AMD EPYC).", "r²SCAN relaxations and searches for lower states under strain of the perfect supercell, in the DFT code, 4 runs (156 atoms): 207 to 513 s each on 8 vCPUs (AMD EPYC).", "r²SCAN relaxations and searches for lower states under strain, in the DFT code (157 atoms): 1,911 s on 8 vCPUs (AMD EPYC).", "r²SCAN saddle search and search for lower states, in the DFT code (157 atoms): 3,922 s on 8 vCPUs (Intel Xeon).", "r²SCAN saddle searches and searches for lower states under strain, in the DFT code (157 atoms): 10,299 s on 8 vCPUs (Intel Xeon).", "HSE06 relaxation and search for lower states of the perfect supercell, in the DFT code (156 atoms): 30 s on one H200.", "HSE06 relaxation and search for lower states, in the DFT code (157 atoms): 30 s on one H200.", "HSE06 saddle search and search for lower states, in the DFT code (157 atoms): 50 s on one H200.", "PBEsol relaxation and search for lower states of the perfect supercell, in the DFT code (156 atoms): 77 s on 8 vCPUs (AMD EPYC).", "PBEsol relaxation and search for lower states, in the DFT code (157 atoms): 152 s on 8 vCPUs (AMD EPYC).", "PBEsol saddle search and search for lower states, in the DFT code (157 atoms): 268 s on 8 vCPUs (AMD EPYC)."]}